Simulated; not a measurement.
{"formula": "InSb2S4F", "space_group": "C2/m", "property": "one free layer's structure and bands, and the energy to peel it off the crystal", "method": {"name": "r²SCAN+rVV10, with HSE06 for the gap that is marked so", "program": "dft", "known_error": "In our tests its exfoliation energies lay within the wide scatter of measurements for three crystals and 35% under the one measurement for a fourth, the gaps of 11 monolayers were on average a fifth narrower than tunnelling spectra give on a substrate (which itself narrows them), and the ionisation energies of three dichalcogenides were within 0.15 eV of the usual values on a substrate, so that with the narrow gaps their affinities came out 0.4 to 0.6 eV too large, while wide-gap BN's ionisation energy was 1.5 eV too small. Those tests were all without HSE06."}, "notes": ["Energies are for each Å² that the layer has in the crystal.", "X lies along the layer's a, and Y along its b.", "Here k is in the reciprocal vectors of the layer's cell.", "The layer's other figures leave out spin–orbit coupling.", "The layer was relaxed with about 14 Å of vacuum between its images, keeping its symmetry, and wasn't tested for distortions or unstable vibrations. Its cell is converged to about 0.3% by its stress, with any steps made between relaxations in fixed cells.", "The space group and the ground state are the bulk crystal's, as are the sizes of the errors in the later notes, though their warnings about the method hold for the layer too.", "The remaining notes are on the crystal's structure and ground state.", "The gap in r²SCAN+rVV10 is typically 20 to 30% too narrow, by our tests."], "caution": "Some of these results are doubtful; see the notes after them.", "values": {"exfoliation_energy_meV_per_Å2": null, "exfoliation_energy_without_relaxing_the_layer_meV_per_Å2": 42.7, "layer_band_gap_eV": null, "layer_spacing_in_the_crystal_Å": 5.43, "shortest_contact_between_layers_Å": 3.19}, "structure": {"free_layer": {"layer_group_in_its_standard_setting": "p2_1/m11", "cell": {"a": 3.815, "b": 16.696, "gamma": 90.0}, "columns": ["element", "x", "y", "height_Å"], "atoms": [["In", 0.75, 0.0754, -0.577], ["In", 0.25, 0.9246, 0.577], ["Sb", 0.75, 0.4783, -1.71], ["Sb", 0.25, 0.2744, -0.607], ["Sb", 0.75, 0.7256, 0.607], ["Sb", 0.25, 0.5217, 1.71], ["S", 0.25, 0.3794, -2.499], ["S", 0.75, 0.2089, -1.898], ["S", 0.25, 0.9973, -1.637], ["S", 0.25, 0.5839, -0.478], ["S", 0.75, 0.4161, 0.478], ["S", 0.75, 0.0027, 1.637], ["S", 0.25, 0.7911, 1.898], ["S", 0.75, 0.6206, 2.499], ["F", 0.75, 0.8517, -0.278], ["F", 0.25, 0.1483, 0.278]], "relaxed_in": "r²SCAN+rVV10"}, "bulk_crystal": {"cell": {"a": 19.84, "b": 3.77, "c": 10.92, "beta": 116.94}, "sites": [["In", "4i", 0.164, 0, 0.4598], ["Sb", "4i", 0.1982, 0, 0.0963], ["Sb", "4i", 0.4464, 0, 0.2446], ["S", "4i", 0.0355, 0, 0.2483], ["S", "4i", 0.1844, 0, 0.855], ["S", "4i", 0.2921, 0, 0.6605], ["S", "4i", 0.4075, 0, 0.9952], ["F", "4i", 0.3712, 0, 0.4718]], "relaxed_in": "r²SCAN+rVV10", "starting_structure": "a calculated one from the Open Quantum Materials Database"}}, "ground_state": {"method": "r²SCAN+rVV10", "program": "dft", "energy_above_hull_meV_per_atom": 52, "magnetic_order": "none"}, "notes_on_the_results": {"notes": ["As the free layer relaxes it breaks or forms bonds (F–Sb goes from 3.54 to 2.28 Å), so it's no longer the crystal's layer. So the relaxed layer's figures are unreliable, and none is given as a value. Its structure is given as its runs left it.", "The layer changes its shape when it's freed, with atoms moving by up to 1.5 Å.", "The layer's gap comes out indirect, with its valence top at a point near k = (0.09, 0.42) and its conduction bottom at Y, but by under 0.1 eV, too little for the method to settle.", "In HSE06, by the DFT code, at the same positions and without spin–orbit coupling, the layer's gap is 2.57 eV, direct or nearly so. The crystal's gap in HSE06 is 1.89 eV.", "In the DFT code's r²SCAN+rVV10, the layer's gap is 2.08 eV with spin–orbit coupling and 2.12 eV without.", "The shortest contact between the crystal's layers is Sb–S, which may be partly a chemical bond, unlike those in the van der Waals crystals of our tests."]}, "run_times": {"this_property": ["r²SCAN+rVV10 single point, 14 runs (16 atoms): from 21 s (60 k-points) to 34 s (12 k-points, cell with vacuum) on 4 vCPUs (AMD EPYC), summing to 6.2 min.", "r²SCAN+rVV10 single point, 3 runs (16 atoms, 60 k-points): 10 to 11 s each on 16 vCPUs (AMD EPYC), summing to 31 s.", "r²SCAN+rVV10 relaxation in a fixed cell, 7 runs (16 atoms, 12 k-points, cell with vacuum): from 16 s (7 steps) to 46 s (14 steps) on 16 vCPUs (AMD EPYC), summing to 3.1 min.", "r²SCAN+rVV10 single point with band energies, 6 runs (16 atoms, cell with vacuum): from 12 s (8 k-points, bands at 22 k-points) to 22 s (8 k-points, bands at 34 k-points) on 16 vCPUs (AMD EPYC), summing to 1.9 min.", "HSE06 single point with band energies (16 atoms, 6 k-points, bands at 2 k-points, cell with vacuum): 41 s on 32 vCPUs (AMD EPYC).", "HSE06 single point with band energies (16 atoms, 48 k-points, bands at 4 k-points): 59 s on 16 vCPUs (AMD EPYC).", "r²SCAN+rVV10+SOC single point with band energies (16 atoms, 6 k-points, bands at 12 k-points, cell with vacuum): 74 s on 16 vCPUs (AMD EPYC).", "Together these used 2.8 vCPU-hours."]}}